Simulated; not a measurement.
{"formula": "PtRuO4", "space_group": "P2_1/c", "property": "magnetic ordering temperature, exchange couplings and magnons", "method": {"name": "r²SCAN linear response, with a classical Monte Carlo", "program": "The DFT code and UppASD 6.0.2", "known_error": "On insulators it came within a fifth of the measured ordering temperature for 10 of 16 in our first test, but within a quarter for only 3 of 11 in a second, where it gave 0.5 to 5 times the measured one."}, "notes": ["The spins are turned slightly, with all the electrons free to relax, and the energy is mapped on E = −Σ J e·e over pairs of unit vectors, so a positive J favours parallel spins.", "The magnons are from linear spin-wave theory without anisotropy.", "The response is on a k-mesh of 128 points, with 252 empty bands and a smearing of 0.05 eV.", "Moments on 4d and 5d elements, here Ru, often shrink when they're turned far, which this model leaves out. Of the insulators on which we first tested this response against measurement, only one had such spins.", "The Curie–Weiss temperature is much rougher than an ordering temperature, and can have the wrong sign where couplings compete.", "A coupling's neighbours are the number of such pairs that an atom of its first site has, on average.", "With the same couplings, quantum spins S would have mean-field and Curie–Weiss temperatures (S + 1)/S times as large as these classical ones.", "The values leave out spin–orbit coupling.", "The remaining notes are on the crystal's structure and ground state.", "The magnetic orders were compared without spin–orbit coupling, which is strong on Ru, and can change which is lowest.", "r²SCAN can choose the wrong magnetic order, or give one to a crystal that really has none."], "caution": "Some of these results are doubtful; see the notes after them.", "values": {"neel_temperature_K": 295, "mean_field_temperature_K": 403, "curie_weiss_temperature_K": -326, "model_keeps_the_order": true, "magnon_bandwidth_meV": 141, "fastest_magnon_speed_km_per_s": 56, "slowest_magnon_speed_km_per_s": 37, "mean_spins_with_what_they_induce_μB": {"Ru": 1.63}, "chief_couplings": [{"pair": "Ru–Ru", "distance_Å": 3.56, "neighbours": 4, "spins": "opposed", "J_meV": -20.3}, {"pair": "Ru–Ru", "distance_Å": 4.54, "neighbours": 2, "spins": "parallel", "J_meV": -0.6}, {"pair": "Ru–Ru", "distance_Å": 5.49, "neighbours": 2, "spins": "parallel", "J_meV": 0.7}, {"pair": "Ru–Ru", "distance_Å": 5.49, "neighbours": 2, "spins": "opposed", "J_meV": -0.1}, {"pair": "Ru–Ru", "distance_Å": 5.69, "neighbours": 4, "spins": "parallel", "J_meV": 0.9}, {"pair": "Ru–Ru", "distance_Å": 6.28, "neighbours": 2, "spins": "opposed", "J_meV": -2.2}, {"pair": "Ru–Ru", "distance_Å": 7.12, "neighbours": 8, "spins": "half opposed", "J_meV": {"from": -2.4, "to": 2.3}}]}, "structure": {"cell": {"a": 5.488, "b": 4.544, "c": 5.486, "beta": 110.19}, "sites": [["Pt", "2a", 0, 0, 0], ["Ru", "2d", 0.5, 0, 0.5], ["O", "4e", 0.1547, 0.1834, 0.3513], ["O", "4e", 0.3511, 0.6909, 0.6546]], "relaxed_in": "r²SCAN", "starting_structure": "a calculated one from the Alexandria database"}, "ground_state": {"method": "r²SCAN", "program": "dft", "energy_above_hull_meV_per_atom": 0, "magnetic_order": "antiferromagnetic"}, "notes_on_the_results": {"notes": ["In this calculation it is an insulator, with a gap of 0.41 eV. That is judged on a k-mesh, between whose points so narrow a gap may close.", "All of one atom's couplings add up to: Ru +104 meV. In such a sum each counts as positive where it favours this order. The model fades them out between 7 and 14 Å, and each sum is of the faded ones, though the chief couplings are given whole. In the model, parallel spins lie 94 meV per spin above this order, with the structure held.", "In the model this order is stable against every small turn, so no spiral, canting or other order lies lower.", "The remaining notes are on the crystal's structure and ground state.", "Without a U, the gap in r²SCAN of a compound with moments on an open d shell can be several times too narrow."]}, "run_times": {"this_property": ["r²SCAN single point (24 atoms, 60 k-points, spin-polarised, light settings): 14 s on 16 vCPUs (Intel Xeon).", "r²SCAN single point with exchange couplings (24 atoms, 128 k-points, spin-polarised): 26 min on 16 vCPUs (Intel Xeon).", "UppASD, classical Heisenberg Monte Carlo temperature scan with the model's ground state and spin waves (4 spins and 368 couplings per cell, supercells of some thousands of spins): 15 s on 16 vCPUs (Intel Xeon).", "Together these used 7.2 vCPU-hours."]}}